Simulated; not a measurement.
{"formula": "NiPt8", "space_group": "I4/mmm", "property": "pair of antisites", "of": {"defect": "Ni and Pt on each other's sites", "charge": 0}, "method": {"name": "r²SCAN supercell, relaxed in a fixed cell", "program": "dft", "known_error": "It wasn't checked against measurement; in our tests larger cells changed it by up to 0.52 eV, and may change it by more where the two atoms aren't neighbours or leave their sites."}, "notes": ["Two nearby atoms of unlike elements, from among Ni and Pt, were exchanged in a ferromagnetic supercell of 90 atoms that repeats every 11.4 Å, and all atoms were relaxed in the fixed cell.", "An element's sites are numbered in the order in which the structure lists them.", "The values leave out spin–orbit coupling.", "The remaining notes are on the crystal's structure and ground state.", "r²SCAN can give a metal moments that are too large, or that the real one lacks, and can choose the wrong order."], "caution": "The crystal's structure or ground state is in some doubt; see the notes after the results.", "values": {"energy_to_exchange_two_nearby_atoms_eV": 0.12}, "structure": {"cell": {"a": 8.294, "c": 3.903}, "sites": [["Ni", "2a", 0, 0, 0], ["Pt", "8h", 0.3374, 0.3374, 0], ["Pt", "8i", 0.3289, 0, 0]], "relaxed_in": "r²SCAN", "starting_structure": "a calculated one from the Open Quantum Materials Database"}, "ground_state": {"method": "r²SCAN", "program": "dft", "energy_above_hull_meV_per_atom": 0, "magnetic_order": "ferromagnetic", "kind_of_order_is_decided_in_this_method": false}, "notes_on_the_results": {"notes": ["The cheapest pair is Ni–Pt1 (2.74 Å), whose exchange takes 0.12 eV.", "The mean distance to the atoms that were nearest to each site goes from 2.73 to 2.76 Å with Pt on Ni's site (11 Pt and 1 Ni) and from 2.76 to 2.73 Å with Ni on Pt1's site (11 Pt and 1 Ni).", "The exchanged atoms' moments: Ni +1.2 μB, against +1.3 on its own site. Each is counted in a sphere whose size follows the atom's shortest bond, so part of a change can come from that. It changes the crystal's net moment by +0.62 μB.", "The swap is set against the supercell relaxed without it, which lies 0.07 eV under the undistorted crystal. A learned potential (PET-OMat) gave DFT its first guesses, and found no other low minimum by pushing the atoms around this pair, leaving aside any in which it goes back. Also relaxed: Ni–Pt1 (2.72 Å), 0.01 eV higher; Ni–Pt2 (2.72 Å), 0.23 eV higher; Ni–Pt2 (2.74 Å), 0.25 eV higher. Part of that comparison is only on the relaxation's coarser k-points.", "The remaining notes are on the crystal's structure and ground state.", "A distortion to a lower symmetry strains the crystal by up to 0.4%, which is averaged out in the structure that is given.", "Spin–orbit coupling takes the ground state's density of states at the Fermi level from 1.03 to 1.39 per eV per atom. So large a change may come from a sharp peak, and is then unreliable."]}, "run_times": {"this_property": ["The learned potential PET-OMat, relaxations of a supercell with an antisite pair (90 atoms, 4 defect positions): 23 s on 16 vCPUs (Intel Xeon).", "r²SCAN relaxation in a fixed cell, 3 runs (90 atoms, 18 k-points, spin-polarised): from 22 s (5 steps) to 31 s (7 steps) on one H100 GPU, summing to 80 s.", "r²SCAN relaxation in a fixed cell, 2 runs (90 atoms, 18 k-points, spin-polarised): 11 min (6 steps) and 41 min (11 steps) on 16 vCPUs.", "r²SCAN single point, 8 runs (spin-polarised): from 14 s to 17 s (both of those: 90 atoms, 18 k-points) on one H100 GPU, summing to 2.0 min.", "r²SCAN single point, 5 runs (90 atoms, 18 k-points, spin-polarised): 5.2 to 13 min each on 16 vCPUs, summing to 41 min.", "r²SCAN single point (18 atoms, 90 k-points, spin-polarised): 76 s on 4 vCPUs (Intel Xeon 6975P-C).", "r²SCAN single point, 3 runs (90 atoms, 120 k-points, spin-polarised): 37 to 60 min each on 32 vCPUs (Intel Xeon), summing to 2.3 h.", "Together these used 98 vCPU-hours and 3.3 min of an H100.", "Its runs, timed or not, include those on the perfect crystal."]}}